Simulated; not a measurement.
{"formula": "Sr3Co2Ni4P6", "space_group": "Immm", "property": "electric field gradients and quadrupole couplings", "method": {"name": "r²SCAN", "program": "our DFT code", "known_error": "In our tests on 74 crystals, none a known magnet or with a U, 83 quadrupole couplings lay typically 10% from the measured ones, but small ones can be far off, and in four salts with nearly degenerate d orbitals Fe's Mössbauer splittings were mostly 1.6 to 3 times too large."}, "notes": ["The gradients are for atoms at rest. Vzz is the tensor's principal value of largest size. A coupling is the size of eQVzz/h, for the isotope's tabulated quadrupole moment Q (Stone, IAEA, INDC(NDS)-0833, 2021). A site's number counts its element's sites in the structure's order.", "The gradient at Ni is less sure than the known error says. In our repeats of gradients over 0.3 × 10²¹ V/m² that passed our other checks, our DFT code's and VASP's sizes differed by over a quarter at 17 of 48 sites of Ni and 12 of 44 of Ir, against 4% of all others.", "The gradients are those of the magnetic state, whose order, uneven filling of the orbitals or slight distortion can give a site a gradient or an asymmetry that the structure's symmetry forbids. Where it makes a site's atoms differ, the largest is given. An NQR line leaves out the hyperfine field of that order, which would split it.", "The remaining notes are on the crystal's structure and ground state.", "r²SCAN puts the magnetic metals Cr, Fe and Co too low in energy beside many of their compounds, so one that has been made can seem unstable, most of all where that element is among its competing phases.", "r²SCAN can give a metal moments that are too large, or that the real one lacks, and can choose the wrong order."], "caution": "Some of these results are doubtful; see the notes after them.", "structure": {"cell": {"a": 3.836, "b": 11.365, "c": 11.509}, "sites": [["Sr", "2a", 0, 0, 0], ["Sr", "4i", 0, 0, 0.3321], ["Co", "4h", 0, 0.2486, 0.5], ["Ni", "8l", 0, 0.2507, 0.1661], ["P", "4g", 0, 0.3509, 0], ["P", "8l", 0, 0.3491, 0.3358]], "relaxed_in": "r²SCAN", "starting_structure": "a calculated one, made by putting other elements into a structure from the Materials Project or the Crystallography Open Database and relaxing it with the learned potential PET-OMat"}, "values": {"sites": {"Sr1": {"Vzz_1e21_V_per_m2": -1.55, "asymmetry": 0.98, "isotope": "87Sr", "quadrupole_coupling_size_MHz": 11.4, "highest_NQR_line_MHz": 1.75}, "Sr2": {"Vzz_1e21_V_per_m2": -1.55, "asymmetry": 0.45, "isotope": "87Sr", "quadrupole_coupling_size_MHz": 11.4, "highest_NQR_line_MHz": 1.88}, "Co": {"Vzz_1e21_V_per_m2": -2.88, "asymmetry": 0.37, "Vzz_axis": "along b", "isotope": "59Co", "quadrupole_coupling_size_MHz": 29.2, "highest_NQR_line_MHz": 6.17}, "Ni": {"Vzz_1e21_V_per_m2": 1.16, "asymmetry": 0.48, "isotope": "61Ni", "quadrupole_coupling_size_MHz": 4.54, "highest_NQR_line_MHz": 2.36}, "P1": {"Vzz_1e21_V_per_m2": 1.47, "asymmetry": 0.71}, "P2": {"Vzz_1e21_V_per_m2": 1.3, "asymmetry": 0.58}}}, "ground_state": {"method": "r²SCAN", "program": "our DFT code", "energy_above_hull_meV_per_atom": 10, "magnetic_order": "antiferromagnetic"}, "notes_on_the_results": {"notes": ["By Löwdin's projections, Co's d orbitals hold 7.89 electrons, and dxy + dx²−y² − (dxz + dyz)/2 − dz² is −0.20, with z along the axis of Vzz. These counts move charge from anions to cations, so they compare only between sites with like neighbours, and to about 0.03 electron. A positive imbalance makes Vzz more positive, but uneven p orbitals, which aren't counted, often outweigh it.", "At Sr1, Sr2, Ni, P1 and P2, a coarser mesh of k-points may change the gradient by up to a quarter, or by 0.04 × 10²¹ V/m² where it is small.", "Where the asymmetry is near 1, Vzz's sign and axis say little."]}, "run_times": {"this_property": ["Our DFT code, r²SCAN single point with electric field gradients, 2 runs (30 atoms, spin-polarised): 88 s (108 k-points) and 3.4 min (224 k-points) on 16 vCPUs (AMD EPYC).", "Our DFT code, r²SCAN single point (30 atoms, 270 k-points, spin-polarised): 4.2 min on 16 vCPUs (AMD EPYC).", "Together these used 2.4 vCPU-hours."]}}